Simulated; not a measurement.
{"formula": "Mg2Pt9Au", "space_group": "P4/mmm", "property": "relaxed structure and formation energy", "method": {"name": "r²SCAN", "program": "our DFT code", "known_error": "On alloys and other crystals with few anions or none in our tests, it missed measured formation enthalpies by 0.05 eV per atom and volumes by 1.5% on average. Its competing phases and elements may have used any of our builds. Put on one zero, their energies agreed within 0.13 meV per atom in nine of ten, but about one magnetic run in fifty ended in another state."}, "notes": ["A learned potential took the relaxation's first steps, and DFT finished it. No distortion of lower symmetry was looked for, except any that an order of spins or orbitals brings, so the crystal may be unstable against one.", "The values with spin–orbit coupling rest on a further run, with no atom moved. All the others leave it out. In our tests on six compounds, our DFT code and VASP differed by 0.01 eV per atom on average in the coupling's effect on the formation energy.", "The hull is built from a list of measured and predicted phases of these elements, in the same method. Most of those were relaxed by a learned potential and then loosely by DFT, which in a few left the potential's cell as it was.", "In our tests the cohesive energies of 22 transition metals missed by 0.4 eV per atom on average, and a compound carries its elements' errors in proportion.", "The states at the Fermi level are averaged over about 0.1 eV.", "A label such as Pt1 counts that element's sites, in the structure's order.", "The formation energy is relative to hcp Mg, fcc Pt and fcc Au.", "Our list of phases has no other structure of this formula, so none was compared."], "structure": {"cell": {"a": 3.934, "c": 11.92}, "sites": [["Mg", "2g", 0, 0, 0.3348], ["Pt", "1c", 0.5, 0.5, 0], ["Pt", "2e", 0, 0.5, 0.5], ["Pt", "2h", 0.5, 0.5, 0.3366], ["Pt", "4i", 0, 0.5, 0.1721], ["Au", "1a", 0, 0, 0]], "relaxed_in": "r²SCAN", "before_relaxation": {"source": "a calculated one from the Alexandria database", "space_group": "P4/mmm", "cell": {"a": 3.963, "c": 12.039}, "sites": [["Mg", "2g", 0, 0, 0.335], ["Pt", "1c", 0.5, 0.5, 0], ["Pt", "2e", 0, 0.5, 0.5], ["Pt", "2h", 0.5, 0.5, 0.3368], ["Pt", "4i", 0, 0.5, 0.1724], ["Au", "1a", 0, 0, 0]]}}, "values": {"formation_energy_eV_per_atom": -0.409, "energy_above_hull_meV_per_atom": 25, "cohesive_energy_eV_per_atom": 5.24, "band_gap_eV": 0.0, "states_at_fermi_level_per_eV_per_atom": 0.86, "unenhanced_sommerfeld_coefficient_mJ_per_K2_per_mol_of_atoms": 2.02, "density_g_per_cm3": 18.02, "volume_Å3_per_atom": 15.37, "magnetic_order": "none", "formation_energy_with_spin_orbit_eV_per_atom": -0.388, "band_gap_with_spin_orbit_eV": 0.0, "states_at_fermi_level_with_spin_orbit_per_eV_per_atom": 0.82, "dimensions_of_bonding": 3, "is_polar": false, "nearest_neighbours_Å": {"Mg–Pt": 2.76, "Pt–Pt": 2.77, "Pt–Au": 2.78}, "neighbours": {"Mg": "12 Pt (4 at 2.76 and 8 at 2.78 Å) [cuboctahedron]", "Pt1": "4 Au at 2.78 Å and 8 Pt at 2.84 Å [cuboctahedron]", "Pt2": "8 Pt (4 at 2.77 and 4 at 2.78 Å) and 4 Mg at 2.78 Å [cuboctahedron]", "Pt3": "8 Pt (4 at 2.77 and 4 at 2.78 Å) and 4 Mg at 2.78 Å [cuboctahedron]", "Pt4": "2 Mg at 2.76 Å, 8 Pt (6 at 2.78 and 2 at 2.84 Å) and 2 Au at 2.84 Å [cuboctahedron]", "Au": "12 Pt (4 at 2.78 and 8 at 2.84 Å) [cuboctahedron]"}, "shortest_distances_of_other_pairs_Å": {"Mg–Mg": 3.93, "Au–Au": 3.93, "Mg–Au": 3.99}, "lowest_mixture_of_other_formulas": [{"formula": "MgPt7", "space_group": "Fm-3m", "share_of_atoms": 0.5, "formation_energy_eV_per_atom": -0.348, "structure_is_from": "the Materials Project"}, {"formula": "MgPt3", "space_group": "Pm-3m", "share_of_atoms": 0.417, "formation_energy_eV_per_atom": -0.625, "structure_is_from": "the Materials Project"}, {"formula": "Au", "share_of_atoms": 0.083}], "energy_above_that_mixture_meV_per_atom": 25}, "notes_on_the_results": {"notes": ["No lower state came from starting with parallel or opposed spins."]}, "run_times": {"relaxation_and_ground_state": ["The learned potential PET-MAD, first guess at the structure, which DFT may not use (12 atoms): 9 s on 4 vCPUs (Intel Xeon).", "Our DFT code, r²SCAN single point, 12 runs (12 atoms): from 14 s (243 k-points, light settings) to 38 s (243 k-points, spin-polarised, light settings) on 4 vCPUs (Intel Xeon), summing to 5.9 min.", "Our DFT code, r²SCAN single point, 2 runs (12 atoms, 243 k-points, spin-polarised, light settings): 10 to 13 s each on 16 vCPUs (AMD EPYC).", "Our DFT code, r²SCAN relaxation, 2 runs (12 atoms, 4 steps): 5 s (196 k-points) and 10 s (486 k-points) on 16 vCPUs (AMD EPYC).", "Our DFT code, r²SCAN single point with band energies (12 atoms, 256 k-points, bands at 126 k-points): 11 s on 16 vCPUs (AMD EPYC).", "Our DFT code, r²SCAN single point with density of states (12 atoms, 128 k-points, 1,024-point k-mesh for the density of states): 9 s on 16 vCPUs (AMD EPYC).", "Our DFT code, r²SCAN+SOC single point with density of states (12 atoms, 128 k-points, 1,024-point k-mesh for the density of states): 25 s on 16 vCPUs (AMD EPYC).", "Together these used 46 vCPU-minutes."]}}